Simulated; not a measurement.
{"formula": "Ni3Al2", "space_group": "P4/mmm", "property": "orbital make-up of the electronic states", "method": {"name": "r²SCAN, with Löwdin's projections of the states", "program": "our DFT code", "known_error": "In our tests on 61 crystals, our DFT code and VASP agreed within 0.05 eV on a centre and 1 point on a share nine times in ten, but another choice of orbitals often changes a share by 10 to 60% of itself, and typically moves a centre by 0.1 eV, or by 0.3 for an early metal's d and 0.7 for a metal's p."}, "notes": ["Our DFT code projects the states on free atoms' orbitals, made orthogonal by Löwdin's method, and our own script averages over energy, so counts and shares are approximate.", "A shell's centre is the mean energy of the middle 80% of its filled states, over all its element's atoms, and its marks are the means around their 10% and 90% points. Its count includes its share of the bonds, so a formally empty shell has one too.", "Energies are from the Fermi level, and states are counted down to −12 eV, or −17 for Al 3p. A shell may have gaps between its marks, so its centre is a mean and needn't be a level. Weight in a distant band can pull a mark far out, and the centre too.", "Densities of states are of both spins, and are converged to about 5%, except beside narrow peaks and in dips. Those at the Fermi level are averaged over about 0.1 eV, so beside a steep edge they take in its tail.", "The rest of the states lies in shells that aren't named, such as most elements' outer s, or in no orbital, as between the atoms. Most metals' empty p shells aren't projected on, so their neighbours' counts and shares take in part of that weight.", "The remaining notes are on the crystal's structure and ground state.", "r²SCAN can give a metal moments that are too large, or that the real one lacks, and can choose the wrong order."], "caution": "The crystal's structure or ground state is in some doubt; see the notes after the results.", "structure": {"cell": {"a": 2.866, "c": 13.96}, "sites": [["Ni", "1a", 0, 0, 0], ["Ni", "1d", 0.5, 0.5, 0.5], ["Ni", "2g", 0, 0, 0.2048], ["Ni", "2g", 0, 0, 0.4042], ["Al", "2h", 0.5, 0.5, 0.1025], ["Al", "2h", 0.5, 0.5, 0.3089]], "relaxed_in": "r²SCAN", "starting_structure": "a calculated one from the Materials Project"}, "values": {"filled_shells": {"Ni 3d": {"electrons_per_atom": 8.9, "centre_eV": -2.18, "lower_mark_eV": -3.9, "upper_mark_eV": -0.6}, "Al 3p": {"electrons_per_atom": 2.4, "centre_eV": -4.53, "lower_mark_eV": -8.4, "upper_mark_eV": -1.4}}, "states_at_the_fermi_level_per_eV_per_atom": 0.54, "mean_states_per_eV_per_atom_in_ranges_from_the_fermi_level": {"−1.5 to 0 eV": 1.01, "−0.3 to 0 eV": 0.79, "0 to 0.3 eV": 0.46, "0 to 1.5 eV": 0.33}, "shares_at_the_fermi_level_percent": {"Ni 3d": 74, "Al 3p": 17, "the rest": 10}, "states_at_the_fermi_level_per_eV_per_atom_of_its_element": {"Ni 3d": 0.66, "Al 3p": 0.23}}, "ground_state": {"method": "r²SCAN", "program": "our DFT code", "energy_above_hull_meV_per_atom": 59, "magnetic_order": "ferromagnetic", "kind_of_order_is_decided_in_this_method": false}, "notes_on_the_results": {"notes": ["Within 1.5 eV of the Fermi level the density of states, per eV and atom and averaged over about 0.1 eV, is highest (1.65) at −0.60 eV. It stays above half of that from −0.97 to −0.18 eV. Within 1.5 eV of the Fermi level it is lowest (0.20) at the upper end of that range.", "The remaining notes are on the crystal's structure and ground state.", "The magnetic order is undecided, since the lowest states are too close to rank with confidence."]}, "run_times": {"this_property": ["Our DFT code, r²SCAN single point with density of states (10 atoms, 432 k-points, 2,645-point k-mesh for the density of states, spin-polarised): 24 s on 16 vCPUs (AMD EPYC)."]}}